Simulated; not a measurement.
{"material": "amorphous SiO₂/largely crystalline HfO₂ with an oxide layer of 50% B and 50% Ca, at 10.9×10¹⁴ cations/cm²", "family": "thinner and thicker dipole layers between amorphous silica and largely crystalline hafnia", "design": {"dopant": "B", "codopant": "Ca", "share": 50, "cations": 12}, "added_cations_1e14_per_cm2": {"B": 5.44, "Ca": 5.44}, "method": "Learned potentials made this structure. NEP89 quenched the two films, and PET-MAD relaxed them, and then, with every mass set to 25 u, melted the middle of the stack at 5000 K, held it at 3200 K for 4.5 ps, cooled it to 1400 K in 9 ps and then to 100 K, and relaxed it. r²SCAN at 500 eV (PAW, Γ point, dipole correction) then relaxed it for up to 12 steps, towards 0.12 eV/Å. Atoms tagged 0 stayed where the potentials put them, and those tagged 2 moved as one body. The undoped stacks' and crystalline oxides' values were calculated beforehand in the DFT code, with the same PAW files. A threshold shift is the vacuum step of a blank, which is the same stack with a layer of HfO₂, less this stack's. The blank's layer has as many cations as this one. What HSE06 adds to the blank is taken from a blank with eight. No cell was tested for whether bonds still join the silica to the hafnia.", "check_against_measurements": "At this dose the method failed its check. With La, Al and Y, mean shifts from the blank were 0.37 V off, where predicting no shift gives 0.29, though the three came out in the measured order. From the stack with no layer, which wasn't the check's zero, they were 0.20 V off. The measured values were interpolated or scaled from other doses, and the other elements and quantities are unchecked at this one. No measured shift was compared for B. No measured shift was compared for Ca.", "limits": "There is no silicon channel, gate metal or fixed charge, and the layer was put at the interface by hand. The potentials have no explicit long-range electrostatics. PET-MAD's energies favour large dipoles more than r²SCAN's do, so it probably exaggerates differences between layers. The slab's free faces can set its gap. The melt's height is fixed by an assumed volume for each oxide, which the added thickness mostly repeats.", "note": "This is one small glass. Its step scatters from glass to glass by 0.6 to 1.2 V, depending on the layer, so only the mean of many is a prediction. A state's shares are as the DFT code divides it among the atoms, and another division would give other shares.", "zero_of_the_shifts": "The blank only adds HfO₂ to HfO₂, which should shift nothing, yet its vacuum step lies 0.41 ± 0.05 V from that of the stack with no layer, for an unknown cause. So the zero of these shifts is unsure by about that much, and those from the blank were mostly more negative than the measured ones.", "threshold_shift_of_all_cells_V": {"mean": -0.853, "standard_error": 0.074, "cells": 128, "mean_from_the_stack_with_no_layer": -0.443}, "r2SCAN": {"vacuum_step_hafnia_less_silica_eV": -1.818, "slab_gap_eV": 3.35, "highest_filled_state_shares": {"Si": 0.06, "O": 0.93, "Hf": 0.0, "Ca": 0.01, "B": 0.0}, "lowest_empty_state_shares": {"Si": 0.0, "O": 0.39, "Hf": 0.61, "Ca": 0.0, "B": 0.0}, "threshold_shift_V": -0.328, "largest_force_left_eV_per_angstrom": 0.118, "dopants": {"B": {"effective_coordination_number": 2.97, "oxygen_bond_angstrom": 1.371, "share_of_its_oxygens_on_Si": 0.39, "share_of_its_oxygens_on_Hf": 0.44}, "Ca": {"effective_coordination_number": 5.05, "oxygen_bond_angstrom": 2.371, "share_of_its_oxygens_on_Si": 0.3, "share_of_its_oxygens_on_Hf": 0.61}}, "Si_O_Si_bridges": 41, "oxygens_on_one_Si": 14, "O_O_bonds": 0}, "structure_from_the_learned_potentials": {"cell_angstrom": [10.5, 10.5, 30.0], "elements": "Si O O Si O O Si O O O O O O O O O O O Si Si O Si O O O O Si Si O O Si O O Si Si O Si O Si Si O O O O Si Si O O O O O O O Si Si O O O Si Si Si O O Si O O O Si O O O Si O Hf Hf O Hf O O O Hf O O Hf O O O O O O Hf Hf Hf O O O O Hf O Hf Hf O O Hf Hf O O Hf O Hf Hf O Hf O Hf O Hf O O O O O Hf O O Hf O O O Hf O O O O O O O O O O O Hf O Hf Ca O O B O O O Ca O O O O Ca O B B Ca O B Ca O O O B Ca O B", "tags": "110110010111001001101111011001000100010100000111100100100011011010001010111222122112212221121211222211121221122221121111221122121121211221221112111111111111111111111111111", "positions_angstrom": [[4.442, 7.775, 15.465], [3.233, 6.503, 10.116], [6.627, 9.704, 5.619], [8.563, 0.606, 12.915], [9.014, 6.599, 11.568], [6.718, 4.893, 7.813], [4.509, 2.993, 8.526], [5.88, 2.936, 9.386], [7.6, 8.615, 7.911], [8.76, 1.04, 14.485], [5.18, 5.233, 11.036], [6.715, 9.973, 10.268], [5.556, 5.339, 5.476], [1.045, 4.351, 6.136], [3.979, 9.739, 10.034], [8.348, 3.036, 8.476], [1.243, 9.675, 5.75], [7.544, 4.824, 10.306], [0.072, 6.269, 11.251], [0.204, 8.68, 6.526], [3.479, 6.154, 12.707], [6.562, 0.122, 11.761], [2.529, 2.773, 15.718], [0.905, 10.129, 10.397], [4.457, 6.346, 7.595], [7.603, 9.755, 12.805], [3.564, 5.375, 11.265], [7.862, 9.688, 6.696], [9.864, 2.401, 6.439], [0.197, 4.906, 10.375], [4.021, 10.445, 8.636], [7.293, 3.114, 6.028], [2.915, 6.08, 5.503], [1.151, 3.602, 10.117], [3.371, 5.82, 8.658], [4.822, 3.277, 6.946], [7.117, 3.914, 9.057], [0.672, 7.528, 10.436], [1.555, 5.878, 6.392], [6.616, 5.982, 10.975], [3.652, 4.265, 9.075], [3.831, 10.454, 5.515], [1.917, 5.953, 7.973], [3.85, 1.557, 8.725], [6.113, 4.17, 6.474], [0.914, 0.793, 11.55], [6.732, 7.354, 10.108], [6.977, 6.326, 12.566], [5.132, 0.354, 12.397], [1.891, 1.73, 6.368], [5.171, 9.845, 7.654], [2.2, 0.687, 12.491], [8.015, 0.734, 7.184], [0.844, 2.901, 6.873], [10.405, 6.166, 14.216], [9.223, 9.119, 6.018], [2.683, 10.059, 7.8], [0.941, 3.118, 8.486], [0.101, 8.893, 9.731], [7.479, 8.711, 9.557], [2.395, 0.167, 6.313], [2.484, 4.118, 11.126], [10.059, 0.479, 12.387], [8.362, 2.306, 7.005], [9.016, 8.906, 10.057], [4.749, 7.971, 5.596], [0.517, 7.113, 6.135], [4.431, 6.442, 5.981], [0.672, 6.162, 12.766], [0.293, 8.938, 8.133], [0.719, 2.266, 10.891], [5.069, 9.499, 6.055], [2.196, 0.506, 20.292], [6.022, 2.117, 20.373], [8.979, 0.012, 18.94], [3.656, 9.106, 22.705], [4.773, 7.357, 22.994], [6.138, 0.354, 24.466], [0.075, 7.31, 20.772], [3.654, 5.611, 22.705], [4.771, 0.356, 22.991], [2.268, 3.78, 20.773], [8.068, 8.669, 19.781], [7.436, 9.1, 24.094], [3.656, 2.108, 22.703], [2.457, 0.281, 17.383], [8.906, 5.603, 22.706], [6.182, 2.1, 22.508], [8.581, 0.35, 24.516], [10.428, 9.019, 18.722], [9.194, 7.188, 18.913], [2.188, 9.104, 24.098], [1.056, 5.388, 20.418], [3.332, 3.858, 24.518], [4.625, 6.237, 14.824], [2.734, 5.796, 19.194], [8.58, 3.849, 24.515], [4.77, 3.859, 22.991], [8.585, 7.352, 24.522], [7.433, 2.1, 24.092], [3.653, 0.094, 18.947], [7.767, 5.808, 19.271], [0.806, 6.799, 15.379], [2.185, 2.107, 24.093], [1.215, 1.902, 16.956], [0.889, 3.857, 24.467], [8.907, 9.1, 22.705], [1.047, 9.204, 20.411], [8.252, 4.108, 16.195], [10.025, 7.352, 22.997], [10.021, 3.852, 22.992], [0.936, 9.095, 22.514], [7.436, 5.601, 24.094], [10.185, 1.662, 18.602], [6.265, 9.207, 20.426], [3.337, 7.359, 24.524], [0.969, 2.164, 20.333], [6.935, 3.629, 19.286], [7.394, 0.673, 19.969], [4.966, 0.295, 20.862], [6.184, 9.098, 22.51], [6.144, 7.352, 24.468], [3.722, 3.895, 19.238], [4.568, 1.951, 18.932], [6.139, 3.855, 24.466], [2.185, 5.607, 24.097], [1.962, 2.88, 18.589], [0.932, 2.1, 22.51], [4.866, 3.694, 20.896], [7.912, 8.698, 15.91], [6.183, 5.602, 22.509], [2.722, 8.615, 19.493], [0.933, 5.601, 22.512], [0.067, 5.671, 18.653], [10.201, 3.829, 20.722], [3.331, 0.358, 24.516], [8.905, 2.099, 22.702], [8.1, 10.153, 17.206], [0.894, 7.351, 24.473], [0.89, 0.356, 24.467], [10.207, 0.302, 20.829], [4.182, 7.276, 18.94], [5.078, 7.587, 20.769], [10.021, 0.351, 22.992], [6.077, 4.329, 15.478], [0.033, 3.622, 16.606], [8.886, 6.887, 13.955], [9.52, 4.097, 15.757], [0.319, 0.665, 15.676], [4.546, 4.228, 13.641], [5.981, 8.285, 15.648], [9.077, 3.829, 18.435], [9.976, 4.63, 14.555], [5.157, 9.184, 18.694], [8.626, 7.337, 17.046], [5.392, 5.464, 18.934], [1.54, 9.026, 15.805], [3.727, 7.422, 16.934], [9.713, 0.208, 15.055], [3.817, 3.06, 16.184], [3.897, 1.995, 13.506], [3.911, 4.115, 17.102], [8.298, 6.647, 12.728], [1.775, 5.324, 16.854], [4.878, 2.45, 15.651], [7.556, 1.476, 11.962], [9.599, 9.349, 14.963], [4.206, 5.515, 13.708], [3.468, 9.32, 12.046], [3.452, 8.704, 14.616], [6.664, 5.005, 19.221]]}, "structure_after_r2SCAN": {"cell_angstrom": [10.5, 10.5, 30.0], "elements": "Si O O Si O O Si O O O O O O O O O O O Si Si O Si O O O O Si Si O O Si O O Si Si O Si O Si Si O O O O Si Si O O O O O O O Si Si O O O Si Si Si O O Si O O O Si O O O Si O Hf Hf O Hf O O O Hf O O Hf O O O O O O Hf Hf Hf O O O O Hf O Hf Hf O O Hf Hf O O Hf O Hf Hf O Hf O Hf O Hf O O O O O Hf O O Hf O O O Hf O O O O O O O O O O O Hf O Hf Ca O O B O O O Ca O O O O Ca O B B Ca O B Ca O O O B Ca O B", "tags": "110110010111001001101111011001000100010100000111100100100011011010001010111222122112212221121211222211121221122221121111221122121121211221221112111111111111111111111111111", "positions_angstrom": [[4.47, 7.479, 15.247], [3.201, 6.449, 10.144], [6.627, 9.704, 5.619], [8.519, 0.416, 12.906], [8.973, 6.527, 11.543], [6.718, 4.893, 7.813], [4.509, 2.993, 8.526], [5.879, 2.936, 9.384], [7.6, 8.615, 7.911], [8.777, 0.748, 14.479], [5.156, 5.18, 10.986], [6.694, 9.893, 10.27], [5.556, 5.339, 5.476], [1.045, 4.351, 6.136], [3.983, 9.723, 10.019], [8.348, 3.036, 8.476], [1.243, 9.675, 5.75], [7.543, 4.783, 10.329], [0.015, 6.167, 11.193], [0.204, 8.68, 6.526], [3.422, 5.854, 12.706], [6.503, -0.101, 11.807], [2.643, 2.418, 15.474], [0.916, 9.969, 10.424], [4.457, 6.346, 7.595], [7.611, 9.523, 12.775], [3.53, 5.228, 11.205], [7.862, 9.688, 6.696], [9.864, 2.401, 6.439], [0.111, 4.771, 10.384], [4.021, 10.445, 8.636], [7.293, 3.114, 6.028], [2.915, 6.08, 5.503], [1.098, 3.498, 10.11], [3.371, 5.82, 8.658], [4.822, 3.277, 6.946], [7.117, 3.914, 9.057], [0.615, 7.387, 10.335], [1.555, 5.878, 6.392], [6.579, 5.935, 10.947], [3.652, 4.265, 9.075], [3.831, 10.454, 5.515], [1.917, 5.953, 7.973], [3.85, 1.557, 8.725], [6.113, 4.17, 6.474], [0.879, 0.673, 11.529], [6.703, 7.293, 10.068], [6.926, 6.276, 12.54], [5.075, 0.002, 12.461], [1.891, 1.73, 6.368], [5.171, 9.845, 7.654], [2.151, 0.53, 12.476], [8.015, 0.734, 7.184], [0.844, 2.901, 6.873], [10.389, 5.978, 14.125], [9.223, 9.119, 6.018], [2.683, 10.059, 7.8], [0.941, 3.118, 8.486], [0.07, 8.796, 9.712], [7.463, 8.653, 9.544], [2.395, 0.167, 6.313], [2.428, 3.997, 11.055], [9.983, 0.389, 12.301], [8.362, 2.306, 7.005], [8.995, 8.831, 10.057], [4.749, 7.971, 5.596], [0.517, 7.113, 6.135], [4.431, 6.442, 5.981], [0.652, 6.111, 12.69], [0.293, 8.938, 8.133], [0.696, 2.127, 10.839], [5.069, 9.499, 6.055], [2.237, 0.174, 20.004], [6.078, 1.775, 20.077], [9.028, -0.338, 18.628], [3.711, 8.761, 22.409], [4.829, 7.012, 22.698], [6.194, 0.01, 24.17], [0.115, 6.967, 20.482], [3.71, 5.266, 22.41], [4.826, 0.011, 22.695], [2.32, 3.44, 20.515], [8.139, 8.336, 19.497], [7.492, 8.755, 23.799], [3.711, 1.763, 22.408], [2.516, -0.039, 17.148], [8.962, 5.258, 22.41], [6.238, 1.755, 22.212], [8.636, 0.005, 24.221], [10.495, 8.676, 18.408], [9.234, 6.849, 18.602], [2.244, 8.76, 23.803], [1.095, 5.043, 20.131], [3.387, 3.513, 24.222], [4.693, 5.907, 14.716], [2.782, 5.477, 18.947], [8.636, 3.504, 24.22], [4.826, 3.514, 22.696], [8.641, 7.007, 24.227], [7.489, 1.755, 23.796], [3.716, -0.246, 18.688], [7.828, 5.458, 18.999], [0.789, 6.539, 15.313], [2.241, 1.762, 23.798], [1.29, 1.591, 16.691], [0.945, 3.512, 24.172], [8.963, 8.755, 22.409], [1.085, 8.867, 20.118], [8.314, 3.813, 15.975], [10.08, 7.007, 22.701], [10.076, 3.507, 22.696], [0.992, 8.75, 22.219], [7.491, 5.256, 23.799], [10.245, 1.319, 18.317], [6.335, 8.877, 20.138], [3.393, 7.014, 24.229], [1.014, 1.821, 20.046], [6.973, 3.289, 18.982], [7.438, 0.328, 19.661], [5.021, -0.044, 20.575], [6.24, 8.753, 22.215], [6.199, 7.007, 24.172], [3.774, 3.572, 18.984], [4.6, 1.624, 18.669], [6.195, 3.51, 24.17], [2.241, 5.262, 23.802], [1.983, 2.606, 18.321], [0.988, 1.755, 22.214], [4.942, 3.359, 20.613], [7.947, 8.368, 15.582], [6.239, 5.257, 22.214], [2.787, 8.288, 19.261], [0.989, 5.256, 22.216], [0.116, 5.331, 18.36], [10.246, 3.486, 20.431], [3.387, 0.013, 24.22], [8.961, 1.754, 22.406], [8.165, 9.802, 16.911], [0.95, 7.006, 24.177], [0.945, 0.012, 24.171], [10.252, -0.044, 20.537], [4.234, 6.948, 18.69], [5.152, 7.247, 20.492], [10.077, 0.006, 22.697], [6.15, 3.99, 15.286], [0.1, 3.288, 16.308], [8.845, 6.7, 13.935], [9.572, 3.808, 15.513], [0.426, 0.343, 15.443], [4.596, 3.919, 13.49], [5.996, 8.016, 15.407], [9.13, 3.485, 18.17], [9.994, 4.418, 14.334], [5.224, 8.844, 18.428], [8.599, 7.015, 16.774], [5.448, 5.141, 18.654], [1.601, 8.717, 15.65], [3.735, 7.17, 16.711], [9.784, -0.113, 14.905], [3.912, 2.726, 15.988], [3.908, 1.712, 13.423], [3.96, 3.806, 16.87], [8.255, 6.539, 12.691], [1.826, 5.017, 16.646], [4.992, 2.108, 15.512], [7.414, 1.295, 12.083], [9.691, 9.041, 14.738], [4.23, 5.193, 13.617], [3.35, 9.101, 11.946], [3.463, 8.366, 14.375], [6.715, 4.667, 18.936]]}, "run_times": ["melt and quench of 2 cells with the learned potential PET-MAD, 64 runs (171 atoms): 2,069 to 6,524 s each on 4 vCPUs (AMD EPYC, Intel Xeon).", "r²SCAN relaxation, 128 runs (171 atoms): 123 to 849 s each on 16 vCPUs (AMD EPYC, Intel Xeon).", "HSE06 single point, 4 runs (171 atoms): 473 to 707 s each on 16 vCPUs (AMD EPYC)."]}